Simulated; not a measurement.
{"defect": "interstitial Ga", "place": "3.2 Å into the amorphous HfO₂ from interface 2, amorphous InGa₃Zn₂O₈ over amorphous HfO₂", "stack": "amorphous HfO₂ on amorphous InGa₃Zn₂O₈", "series": ["interstitial Ga in a stack of amorphous HfO₂ on amorphous InGa₃Zn₂O₈, by its depth at interface 2, amorphous InGa₃Zn₂O₈ over amorphous HfO₂"], "model": "The clean cell has 260 atoms and is 11.0 × 11.0 Å in the plane. It repeats 14 Å of amorphous InGa₃Zn₂O₈ and 12 Å of amorphous HfO₂, with no vacuum. The periodic stack has 14 Å of amorphous InGa₃Zn₂O₈ and 12 Å of amorphous HfO₂, with two abrupt interfaces and no hydrogen. Both glasses were melted and quenched together, with walls to keep their cations from mixing, on the learned potential NEP89, and then annealed on the learned potential PET-MAD, while a restraint kept the layers from polarising along the normal. This one was chosen from 8 that r²SCAN relaxed, by their energies, gaps, built-in fields and odd coordinations. It was quenched as InGaZnO₄, and Ga then replaced half of the In, evenly in depth and on the sites with fewer neighbours. r²SCAN aged it by keeping whichever of 601 local disturbances lowered it, and relaxed its atoms and its period at a fixed area. The glass rearranged on that replacement, with atoms moving by up to 2.3 Å, so a site may have other neighbours than in the InGaZnO₄ stack. It is one model of many possible local structures.", "method": "Plane-wave PAW DFT in our DFT code, with waves that fade out about a cutoff of 510 eV and end at 561, the one k-point (¼, ¼, ¼) and 0.01 eV of Gaussian smearing. The meta-GGA r²SCAN and the screened hybrid HSE06 each relaxed all the atoms, at a fixed lattice. The learned potential PET-MAD, which knows no charge, relaxed 74 starts near this site and proposed 23 forms. Rough neutral single points, and then the relaxed states' orbitals, suggested which charges could be stable with the Fermi level between about -0.2 and 4.5 eV on HSE06's scale below. No charge past ±4 was tried, nor past ±2 in a cell that differs from the clean one only by an O atom or an added H. r²SCAN relaxed the likeliest forms, and some that were built by rule, with the charge +3, +2, +1 or 0. In each charge that it held, it also relaxed any new form among the lowest two that another learned potential found from those forms and 32 or more distortions. That search had two rounds, whose starts and forms are counted together, repeats included. The second had more and other distortions, and handed up to twice as many forms to r²SCAN. HSE06 relaxed the lowest of them and further starts, with the charge +3, +2 or +1. Each charge's lowest state was then solved again, in every functional, with a free spin and a search for lower electronic states. A charge counts only if it stays at the defect. Its periodic images are removed by this study's own solution of Komsa and Pasquarello's model, with a Gaussian charge and a fitted dipole between layers of calculated permittivity, lined up at the far atoms. As a check, HSE06 relaxed each state again in a cell of twice the area, without that search. A layer's band edges are calculated apart, in the same functional on a k-mesh, and lined up by the potential at its inner atoms. They are the bulk material's, and lack a thin layer's confinement, though a monolayer's are those of the lone sheet. A crystal's have r²SCAN's shift from spin–orbit coupling, which nothing else has, and a glass's lie in the tails of its bands. No energy has vibrations or temperature.", "known_errors": "Against 10 measured levels of dangling bonds at Si and SiC under SiO₂, HSE06 was 0.58 eV off on average (28% of the gap). That failed our check, as it did no better between like cases than predicting no change. On Si its +1/0 levels were on average 0.31 eV too low (28%), and its 0/−1 levels 0.13 eV too high (12%). On SiC those of a C adatom over a second-layer C, which may not be the measured centre, were 2.01 eV too high (62%). Against 46 measured levels of main-group defects in bulk crystals, placed in the middle of such stacks' channels, HSE06 gave a value for 43, and was 0.13 eV off on average (7% of the gap). That missed our marks, but beat predicting no change between like cases. Against 24 measured levels of transition metals placed likewise, HSE06 was 0.18 eV off on average (13% of the gap). That passed our check. Against 9 measured levels in insulators, which are less surely assigned, HSE06 gave a value for 7, and was 0.54 eV off on average (8% of the insulator's calculated gap), mostly too low. That missed our marks, but beat predicting no change between like cases. Against 36 measured valence offsets at insulators, HSE06 was 0.73 eV off on average (36% of their size), mostly too low. That missed our marks, but beat predicting no change between like cases. HSE06's isotropic hyperfine couplings were a median of 22% from 9 measured ones. That missed our marks, but beat predicting no change between like cases. A 4×4 k-mesh moved r²SCAN's formation energies of seven defects by up to 0.03 eV (about 1%) in a stack on Si that is 12 Å wide, and a Si vacancy's by 0.18 eV (about 5%) in one of 11 Å. The search for forms had one round unless the method says two, and it can miss a lower one, above all in a glass. After one round, a harder search put some charge over 0.1 eV lower in r²SCAN in 18 of 70 random defects, by 0.55 eV on average (19% of those formation energies) and up to 1.3. After two, a third round did so in 8 of 50 others, by 0.47 eV on average (23% of those formation energies) and up to 1.0. A state with fewer than two unpaired electrons had our DFT code's light search for lower electronic states, and its standard one lowered none of 180 such states. In 139 defects, VASP's r²SCAN levels on the same structures differed by 0.02 eV on average (0.8% of the first layer's HSE06 gap).", "notes": ["In charge +3 the atoms ended in different forms in HSE06 and r²SCAN, so part of their difference is one of structure.", "In HSE06's charge +2 and +1 the stack has rebonded well beyond the defect, and an atom over 5 Å away has moved by over 1 Å. Its energy and levels include that rearrangement.", "A cell of twice the area moves HSE06's energy of charge +3 by +0.34 eV, so the values aren't converged to better than that.", "In HSE06's charge +2 and +1 the atoms that have moved or rebonded reach nearly or right across the cell, so that form may need its own periodic images. ", "The defect may have further levels in its own layer's wider gap, since a charge whose orbital lies in the bands of amorphous InGa₃Zn₂O₈ can't be kept on it here.", "In HSE06 the valence band of amorphous HfO₂ reaches into the gap of amorphous InGa₃Zn₂O₈, to 0.09 eV, so a level or a Fermi level under that lies in that band.", "At a level outside the gap of amorphous InGa₃Zn₂O₈, one of the two charges would in time give its carrier to those bands. It stays at the defect here, since this thin cell's gap is wider or its own atoms hold it."], "conventions": "Edges, levels and orbitals count from each functional's own valence edge of amorphous InGa₃Zn₂O₈, where that layer comes nearest to the defect. A formation energy has the Fermi level there, and exchanges atoms with α-Ga. A solid element has its r²SCAN structure, a dense k-mesh, and no spin unless it's Cr, Mn, Fe, Co or Ni. A hybrid's energy for a metal is a doubtful zero, as the program often warned there of an unstable state, and its search lowered Co and Ni by 0.1 to 0.3 eV an atom. Atoms keep their numbers in the clean stack. The near atoms' places count from the defect's centre, with z across the layers. Each is at its periodic image nearest that, so a bond may cross the cell's edge. An IAO charge is an atom's charge in our DFT code's intrinsic atomic orbitals. A distortion includes any shift of whole layers against each other, which so small a cell can exaggerate.", "band_edges_eV": {"HSE06": {"amorphous InGa₃Zn₂O₈": {"valence": 0.0, "conduction": 2.86}, "amorphous HfO₂": {"valence": 0.09, "conduction": 5.64}}, "HISS": {"amorphous InGa₃Zn₂O₈": {"valence": 0.0, "conduction": 3.81}, "amorphous HfO₂": {"valence": 0.15, "conduction": 6.5}}, "TASK": {"amorphous InGa₃Zn₂O₈": {"valence": 0.0, "conduction": 2.71}, "amorphous HfO₂": {"valence": -0.06, "conduction": 5.25}}, "r²SCAN": {"amorphous InGa₃Zn₂O₈": {"valence": 0.0, "conduction": 1.71}, "amorphous HfO₂": {"valence": -0.05, "conduction": 4.4}}}, "lowest held charges as the Fermi level rises through the gap of amorphous InGa₃Zn₂O₈": {"HSE06": ["+3"], "HISS": ["+3"], "TASK": ["+3", "+1"], "r²SCAN": ["+3"]}, "charge_transition_levels": [{"charges": "+3/+2", "eV": {"HSE06": 3.89, "HISS": 4.53, "TASK": 3.3, "r²SCAN": 2.88}, "against amorphous InGa₃Zn₂O₈": {"over the conduction edge": ["HSE06", "HISS", "TASK", "r²SCAN"]}, "in_HSE06": {"both_charges_can_be_the_lowest": false, "mass_weighted_distortion_angstrom_root_u": 22.9, "note": "The two charges differ in their bonds, so the distortion and any relaxation energy include that rebonding, which may have a barrier.", "note_on_the_distortion": "Its largest move is Zn43's, about 8 Å from the defect, and may be a rearrangement of the stack's own. The atoms within 5 Å of the defect give 15.5 Å√u.", "from the edges of amorphous InGa₃Zn₂O₈, eV": {"over_valence": 3.89, "under_conduction": -1.03}, "from the edges of amorphous HfO₂, eV": {"over_valence": 3.81, "under_conduction": 1.75}, "at the fixed atoms of charge +2": {"vertical_level_eV": 1.55, "relaxation_energy_eV": 2.35}}}, {"charges": "+3/+1", "eV": {"HSE06": 3.24, "HISS": 3.84, "TASK": 2.63, "r²SCAN": 2.32}, "against amorphous InGa₃Zn₂O₈": {"over the conduction edge": ["HSE06", "HISS", "r²SCAN"], "in the gap": ["TASK"]}, "in_HSE06": {"both_charges_can_be_the_lowest": true, "mass_weighted_distortion_angstrom_root_u": 24.3, "note": "The two charges differ in their bonds, so the distortion and any relaxation energy include that rebonding, which may have a barrier.", "note_on_the_distortion": "Its largest move is Zn43's, about 8 Å from the defect, and may be a rearrangement of the stack's own. The atoms within 5 Å of the defect give 16.8 Å√u.", "from the edges of amorphous InGa₃Zn₂O₈, eV": {"over_valence": 3.24, "under_conduction": -0.38}, "from the edges of amorphous HfO₂, eV": {"over_valence": 3.15, "under_conduction": 2.4}}}, {"charges": "+2/+1", "eV": {"HSE06": 2.58, "HISS": 3.14, "TASK": 1.96, "r²SCAN": 1.76}, "against amorphous InGa₃Zn₂O₈": {"in the gap": ["HSE06", "HISS", "TASK"], "over the conduction edge": ["r²SCAN"]}, "in_HSE06": {"both_charges_can_be_the_lowest": false, "mass_weighted_distortion_angstrom_root_u": 6.2, "note": "The two charges differ in their bonds, so the distortion and any relaxation energy include that rebonding, which may have a barrier.", "from the edges of amorphous InGa₃Zn₂O₈, eV": {"over_valence": 2.58, "under_conduction": 0.28}, "from the edges of amorphous HfO₂, eV": {"over_valence": 2.5, "under_conduction": 3.06}, "at the fixed atoms of charge +1": {"vertical_level_eV": 1.21, "relaxation_energy_eV": 1.37}}}], "U = E(q+1) + E(q−1) − 2E(q), in eV, by q": {"+2": {"HSE06": -1.31, "HISS": -1.39, "TASK": -1.35, "r²SCAN": -1.12}}, "charge_states": [{"charge": "+3", "formation_energy_eV": {"HSE06": -6.67, "HISS": -8.45, "r²SCAN": -4.06}, "in_HSE06": {"net_spin_moment_mu_B": 0, "atoms": [{"atom": "Ga261", "bonds_angstrom": {"O184": 1.906, "O111": 1.923, "O71": 1.972, "O200": 1.986, "O135": 2.036, "O67": 2.088}, "iao_charge": 0.92}, {"atom": "Ga6", "bonds_angstrom": {"O118": 1.865, "O234": 1.867, "O203": 1.905, "O75": 1.953, "O240": 2.148}, "iao_charge": 1.09, "iao_charge_in_the_clean_stack": 1.07}, {"atom": "O93", "bonds_angstrom": {"In24": 2.048, "In32": 2.135, "In37": 2.245}, "bond_angles_degrees": [97.9, 109.8, 130.6], "iao_charge": -0.82, "iao_charge_in_the_clean_stack": -0.83}, {"atom": "In24", "bonds_angstrom": {"O206": 2.033, "O253": 2.046, "O93": 2.048, "O77": 2.142}, "bond_angles_degrees": [90.7, 98.9, 99.0, 107.1, 107.5, 148.0], "iao_charge": 1.26, "iao_charge_in_the_clean_stack": 1.24}, {"atom": "O231", "bonds_angstrom": {"Zn44": 2.017, "Hf152": 2.255, "Ga13": 2.257, "In32": 2.26}, "bond_angles_degrees": [89.4, 93.2, 98.2, 104.4, 115.6, 156.3], "iao_charge": -0.94, "iao_charge_in_the_clean_stack": -0.94}, {"atom": "Zn49", "bonds_angstrom": {"O228": 1.934, "O96": 1.979, "O110": 2.048, "O215": 2.13}, "bond_angles_degrees": [88.0, 94.6, 109.0, 119.7, 119.7, 121.2], "iao_charge": 1.49, "iao_charge_in_the_clean_stack": 1.47}, {"atom": "O98", "bonds_angstrom": {"Hf169": 2.076, "In38": 2.171, "Hf148": 2.298}, "bond_angles_degrees": [90.3, 99.6, 146.1], "iao_charge": -0.9, "iao_charge_in_the_clean_stack": -0.99}, {"atom": "Zn53", "bonds_angstrom": {"O110": 1.897, "O204": 1.914, "O94": 2.045, "O99": 2.269}, "bond_angles_degrees": [81.1, 88.3, 96.4, 122.2, 126.3, 129.9], "iao_charge": 1.5, "iao_charge_in_the_clean_stack": 1.5}], "new_bonds_angstrom": {"Zn49–O215": 2.13, "Zn52–O124": 2.08, "Zn53–O99": 2.27, "O67–Hf155": 2.37, "O67–Ga261": 2.09, "O71–Ga261": 1.97, "O111–Ga261": 1.92, "O135–Ga261": 2.04, "Hf152–O231": 2.26, "Hf175–O189": 2.55, "O184–Ga261": 1.91, "O200–Ga261": 1.99}, "broken_bonds_angstrom": {"Ga6–O93": 2.55, "In24–O231": 2.83, "Zn49–O98": 3.04, "Zn53–O67": 3.68, "O67–Hf145": 3.74, "O125–Hf155": 2.96, "Hf153–O184": 2.9}, "largest_move_of_a_host_atom_angstrom": {"within 5 Å": 1.09, "beyond": 0.86}, "included_correction_for_periodic_images_eV": 0.26, "near_atoms_angstrom": {"Ga261": [-0.01, 0.23, 0.05], "O184": [-0.81, -1.5, 0.15], "O71": [1.29, -0.44, -1.28], "O111": [1.35, 0.81, 1.28], "O135": [-1.57, 0.41, -1.24], "O67": [-1.33, 0.42, 1.65], "O200": [0.39, 2.04, -0.68], "O224": [1.39, -1.52, 1.81], "Hf153": [-0.48, -0.77, -2.64], "Hf141": [-2.84, -0.57, 0.28], "Hf157": [2.84, -0.61, 0.35], "Hf152": [0.22, 0.07, 3.0], "Hf142": [-1.88, 2.41, -0.95], "Hf151": [0.88, 2.86, 1.16], "Hf145": [-0.11, -3.08, 1.16], "O189": [-3.19, 1.6, 0.46], "O192": [-0.02, 2.3, 2.94], "O204": [-1.8, -3.24, 2.25], "O94": [-4.02, -1.35, 1.76], "O231": [-0.8, 0.43, 4.98], "Zn53": [-3.12, -2.34, 3.31], "In32": [-0.16, 2.6, 5.06], "Zn44": [-2.81, 0.5, 4.93], "Hf169": [-5.28, 0.15, 2.64], "O110": [-2.73, -1.63, 5.02], "Ga13": [-0.92, -1.72, 5.67], "Hf148": [5.25, -2.86, 2.02], "O75": [2.21, 2.98, 5.21], "O99": [-4.32, -4.18, 2.74], "O98": [-5.4, -1.53, 3.86], "O203": [3.02, 0.51, 6.33], "In38": [4.72, -0.63, 5.63], "O93": [0.27, 2.26, 7.13], "O206": [-1.64, -1.15, 7.41], "Zn49": [-3.88, -2.96, 6.07], "Ga6": [2.82, 2.3, 6.94], "In24": [-0.81, 0.65, 7.81], "O96": [-3.49, -4.79, 5.43], "O77": [-2.74, 1.56, 7.87], "O234": [4.59, 2.84, 6.72], "O240": [2.36, 4.36, 7.32], "O228": [5.34, -2.45, 6.64], "In37": [0.29, 4.4, 7.8], "O215": [-3.26, -3.58, 8.01], "O118": [2.73, 1.89, 8.75], "O253": [-0.1, 0.58, 9.72]}}, "change of HSE06's formation energy in a cell of twice the area, eV": 0.34, "higher_forms_without_the_electronic_search": {"HSE06": [{"eV_higher": 0.13, "net_spin_moment_mu_B": 0, "new_bonds_angstrom": {"Ga7–O181": 2.01, "Ga10–O231": 2.04, "Ga35–O186": 2.26, "Zn43–O245": 2.12, "Zn44–O67": 2.24, "O67–Hf155": 2.32, "O71–Ga261": 1.86, "O111–Ga261": 1.89, "O135–Ga261": 1.97, "Hf152–O184": 2.65, "O184–Ga261": 1.9, "O200–Ga261": 1.95}, "broken_bonds_angstrom": {"Ga7–O224": 2.69, "Zn43–O133": 3.3, "Zn43–O181": 2.93, "Zn44–O231": 2.45, "Zn50–O96": 2.43, "O67–Hf141": 3.11, "O67–Hf145": 4.0, "Hf153–O184": 3.59}}], "r²SCAN": [{"eV_higher": 0.03, "net_spin_moment_mu_B": 0, "new_bonds_angstrom": {"Zn49–O215": 2.14, "Zn53–O99": 2.28, "O67–Hf155": 2.36, "O67–Ga261": 2.12, "O71–Ga261": 1.97, "O111–Ga261": 1.93, "O135–Ga261": 2.03, "Hf152–O231": 2.31, "Hf175–O189": 2.55, "O184–Ga261": 1.91, "O200–Ga261": 1.99}, "broken_bonds_angstrom": {"In24–O231": 2.74, "Zn49–O98": 3.02, "Zn53–O67": 3.68, "O67–Hf145": 3.75, "O125–Hf155": 2.91, "Hf153–O184": 2.93}}, {"eV_higher": 0.16, "net_spin_moment_mu_B": 0, "new_bonds_angstrom": {"Ga7–O181": 1.99, "Zn43–O245": 2.13, "O71–Ga261": 1.88, "O111–Ga261": 1.9, "O135–Ga261": 2.01, "O184–Ga261": 1.89, "O200–Ga261": 1.96}, "broken_bonds_angstrom": {"Ga7–O224": 2.77, "Zn43–O133": 3.2, "Zn43–O181": 2.82, "O67–Hf145": 3.24, "Hf153–O184": 2.89}}, {"eV_higher": 0.22, "net_spin_moment_mu_B": 0, "new_bonds_angstrom": {"O71–Ga261": 1.91, "O111–Ga261": 1.85, "O135–Ga261": 2.01, "Hf152–O231": 2.37, "O184–Ga261": 1.9, "O200–Ga261": 1.94}, "broken_bonds_angstrom": {"In24–O231": 2.55}}, {"eV_higher": 0.27, "net_spin_moment_mu_B": 0, "new_bonds_angstrom": {"Ga7–O181": 2.01, "O71–Ga261": 1.9, "O111–Ga261": 1.88, "O135–Ga261": 2.03, "Hf152–O231": 2.77, "O184–Ga261": 1.9, "O200–Ga261": 1.94}, "broken_bonds_angstrom": {"Ga7–O224": 2.75}}]}}, {"charge": "+2", "formation_energy_eV": {"HSE06": -2.77, "HISS": -3.92, "r²SCAN": -1.18}, "in_HSE06": {"net_spin_moment_mu_B": 1, "atoms": [{"atom": "Ga261", "bonds_angstrom": {"O71": 1.901, "O184": 1.915, "O135": 2.036, "O200": 2.201, "O224": 2.296, "Hf152": 2.767}, "iao_charge": 0.61}, {"atom": "Ga7", "bonds_angstrom": {"O133": 1.789, "O74": 1.861, "O225": 1.865, "O181": 1.908}, "bond_angles_degrees": [93.8, 99.8, 101.7, 111.0, 115.8, 135.2], "iao_charge": 1.1, "iao_charge_in_the_clean_stack": 1.06}, {"atom": "O107", "bonds_angstrom": {"Hf152": 2.02, "Ga13": 2.025, "Ga10": 2.029}, "bond_angles_degrees": [88.4, 96.7, 140.1], "iao_charge": -0.79, "iao_charge_in_the_clean_stack": -0.79}, {"atom": "O224", "bonds_angstrom": {"Hf157": 2.104, "Hf152": 2.124, "Hf145": 2.155, "Ga261": 2.296}, "bond_angles_degrees": [77.4, 84.5, 96.6, 110.9, 110.9, 137.4], "iao_charge": -0.76, "iao_charge_in_the_clean_stack": -0.78}, {"atom": "In39", "bonds_angstrom": {"O102": 2.076, "O125": 2.106, "O225": 2.119, "O70": 2.152, "O61": 2.244}, "iao_charge": 1.18, "iao_charge_in_the_clean_stack": 1.18}, {"atom": "O181", "bonds_angstrom": {"Ga36": 1.902, "Ga7": 1.908, "Ga27": 2.034}, "bond_angles_degrees": [110.4, 118.1, 129.9], "iao_charge": -0.81, "iao_charge_in_the_clean_stack": -0.88}, {"atom": "Zn43", "bonds_angstrom": {"O81": 1.918, "O69": 1.977, "O228": 1.989, "O245": 2.099}, "bond_angles_degrees": [84.5, 91.4, 91.4, 110.4, 122.7, 149.3], "iao_charge": 1.51, "iao_charge_in_the_clean_stack": 1.54}, {"atom": "O133", "bonds_angstrom": {"Ga7": 1.789, "Ga10": 1.864, "In38": 2.128}, "bond_angles_degrees": [96.6, 115.3, 141.3], "iao_charge": -0.8, "iao_charge_in_the_clean_stack": -0.88}], "new_bonds_angstrom": {"Ga7–O181": 1.91, "Zn43–O245": 2.1, "O67–Hf155": 2.44, "O71–Ga261": 1.9, "O135–Ga261": 2.04, "Hf150–O207": 2.29, "Hf152–Ga261": 2.77, "O184–Ga261": 1.91, "O200–Ga261": 2.2, "O224–Ga261": 2.3}, "broken_bonds_angstrom": {"Ga7–O107": 2.85, "Ga7–O224": 3.35, "In39–O181": 2.64, "Zn43–O133": 3.51, "Zn43–O181": 2.55, "O67–Hf145": 3.63, "O125–Hf155": 3.0, "Hf153–O184": 3.15}, "largest_move_of_a_host_atom_angstrom": {"within 5 Å": 0.64, "beyond": 1.14}, "hirshfeld_spins": {"Ga261": 0.32, "Hf152": 0.12, "O200": 0.1, "O111": 0.07}, "hyperfine_couplings_MHz": [{"atom": "Ga261", "isotope": "Ga-69", "isotropic": 3472.0, "principal_values": [3393.7, 3396.3, 3626.2]}, {"atom": "O200", "isotope": "O-17", "isotropic": -44.9, "principal_values": [-78.9, -28.1, -27.7]}, {"atom": "O111", "isotope": "O-17", "isotropic": -21.4, "principal_values": [-46.3, -9.0, -8.9]}, {"atom": "O67", "isotope": "O-17", "isotropic": -24.1, "principal_values": [-45.0, -13.8, -13.6]}], "localised_orbitals": [{"eV": 1.94, "spin": "up", "filling": 1.0, "share_on_the_near_atoms": 0.86, "largest_shares": {"Ga261": 0.33, "O200": 0.1, "O111": 0.09, "O67": 0.08}}, {"eV": 3.83, "spin": "down", "filling": 0.0, "share_on_the_near_atoms": 0.73, "largest_shares": {"Ga261": 0.28, "Hf152": 0.08, "O200": 0.08, "O111": 0.06}}], "included_correction_for_periodic_images_eV": 0.11, "near_atoms_angstrom": {"Ga261": [0.02, -0.08, -0.07], "O184": [-1.0, -1.68, 0.2], "O71": [1.31, -0.53, -1.39], "O135": [-1.58, 0.23, -1.3], "O200": [0.46, 1.92, -0.86], "O224": [1.22, -1.38, 1.39], "O111": [1.87, 1.04, 1.47], "Hf152": [0.34, 0.07, 2.67], "O67": [-1.66, -0.06, 2.23], "Hf153": [-0.56, -0.8, -2.79], "Hf157": [2.9, -0.58, 0.4], "Hf141": [-2.89, -0.7, 0.31], "Hf151": [0.77, 2.73, 0.94], "Hf142": [-1.9, 2.24, -1.02], "Hf145": [-0.02, -3.14, 1.24], "O189": [-3.04, 1.39, 0.51], "O192": [-0.21, 2.17, 2.67], "O107": [0.17, -1.3, 4.16], "O225": [0.94, -3.68, 2.96], "Ga7": [2.36, -3.11, 4.03], "Ga10": [1.55, -0.46, 5.39], "O133": [2.9, -1.53, 4.68], "O74": [3.66, -3.84, 2.91], "Ga13": [-0.97, -1.69, 5.78], "O125": [-1.6, 5.06, 3.22], "In39": [-0.16, -4.87, 4.33], "O61": [1.75, 5.11, 3.76], "O102": [-0.93, -3.59, 5.77], "O181": [1.99, -4.09, 5.62], "O70": [-0.51, 4.51, 5.7], "In38": [4.51, -0.64, 5.76], "Ga27": [2.62, 4.99, 5.44], "Ga36": [1.49, -3.11, 7.17], "O81": [4.4, -5.43, 5.53], "Zn43": [4.26, -3.99, 6.8], "O228": [5.43, -2.39, 6.74], "O69": [3.14, -2.89, 8.0], "O245": [4.81, -5.25, 8.38]}}, "higher_forms_without_the_electronic_search": {"HSE06": [{"eV_higher": 0.07, "net_spin_moment_mu_B": 1, "new_bonds_angstrom": {"Ga7–O181": 1.99, "O71–Ga261": 1.93, "O111–Ga261": 2.18, "O135–Ga261": 2.17, "O184–Ga261": 2.0, "O200–Ga261": 2.0}, "broken_bonds_angstrom": {"Ga7–O224": 2.94, "In39–O181": 2.65}}], "r²SCAN": [{"eV_higher": 0.04, "net_spin_moment_mu_B": 1, "new_bonds_angstrom": {"Ga7–O181": 1.99, "In39–O204": 2.47, "O71–Ga261": 1.93, "O111–Ga261": 2.16, "O135–Ga261": 2.19, "O184–Ga261": 2.01, "O200–Ga261": 2.0}, "broken_bonds_angstrom": {"Ga7–O224": 2.93, "In39–O181": 2.64}}, {"eV_higher": 0.17, "net_spin_moment_mu_B": 1, "new_bonds_angstrom": {"O71–Ga261": 1.94, "O111–Ga261": 2.08, "O135–Ga261": 2.13, "O184–Ga261": 2.02, "O200–Ga261": 1.98}}]}}, {"charge": "+1", "formation_energy_eV": {"HSE06": -0.19, "HISS": -0.78, "r²SCAN": 0.58}, "in_HSE06": {"net_spin_moment_mu_B": 0, "atoms": [{"atom": "Ga261", "bonds_angstrom": {"O184": 1.925, "O71": 1.967, "O135": 2.064, "Hf152": 2.705}, "bond_angles_degrees": [77.9, 88.5, 94.2, 101.6, 129.7, 135.9], "iao_charge": 0.34}, {"atom": "Ga7", "bonds_angstrom": {"O133": 1.792, "O225": 1.848, "O74": 1.857, "O181": 1.915}, "bond_angles_degrees": [97.8, 100.3, 101.3, 111.4, 115.6, 130.8], "iao_charge": 1.09, "iao_charge_in_the_clean_stack": 1.06}, {"atom": "O107", "bonds_angstrom": {"Ga13": 1.991, "Hf152": 2.027, "Ga10": 2.07}, "bond_angles_degrees": [87.9, 95.5, 143.3], "iao_charge": -0.8, "iao_charge_in_the_clean_stack": -0.79}, {"atom": "O224", "bonds_angstrom": {"Hf157": 2.069, "Hf152": 2.127, "Hf145": 2.17}, "bond_angles_degrees": [109.2, 109.5, 138.0], "iao_charge": -0.76, "iao_charge_in_the_clean_stack": -0.78}, {"atom": "In39", "bonds_angstrom": {"O102": 2.08, "O125": 2.09, "O225": 2.102, "O70": 2.152, "O61": 2.227}, "iao_charge": 1.19, "iao_charge_in_the_clean_stack": 1.18}, {"atom": "O181", "bonds_angstrom": {"Ga36": 1.897, "Ga7": 1.915, "Ga27": 2.089}, "bond_angles_degrees": [109.2, 118.4, 131.9], "iao_charge": -0.82, "iao_charge_in_the_clean_stack": -0.88}, {"atom": "Zn43", "bonds_angstrom": {"O81": 1.928, "O69": 1.994, "O228": 1.997, "O245": 2.12}, "bond_angles_degrees": [83.9, 90.3, 90.8, 108.7, 122.2, 151.7], "iao_charge": 1.51, "iao_charge_in_the_clean_stack": 1.54}, {"atom": "O133", "bonds_angstrom": {"Ga7": 1.792, "Ga10": 1.86, "In38": 2.134}, "bond_angles_degrees": [96.1, 116.4, 139.8], "iao_charge": -0.8, "iao_charge_in_the_clean_stack": -0.88}], "new_bonds_angstrom": {"Ga7–O181": 1.92, "Ga31–O111": 2.04, "In32–O233": 2.19, "Zn43–O245": 2.12, "O67–Hf155": 2.38, "O71–Ga261": 1.97, "O135–Ga261": 2.06, "Hf150–O207": 2.13, "Hf152–Ga261": 2.7, "O184–Ga261": 1.93}, "broken_bonds_angstrom": {"Ga7–O107": 2.94, "Ga7–O224": 3.25, "In39–O181": 2.66, "Zn43–O133": 3.51, "Zn50–O96": 2.44, "O67–Hf145": 3.65, "O125–Hf155": 3.08, "Hf151–O207": 3.19, "Hf153–O184": 3.12}, "largest_move_of_a_host_atom_angstrom": {"within 5 Å": 0.9, "beyond": 1.09}, "localised_orbitals": [{"eV": 1.59, "spin": "both", "filling": 1.0, "share_on_the_near_atoms": 0.85, "largest_shares": {"Ga261": 0.32, "O200": 0.11, "O224": 0.07, "Hf152": 0.06}}], "included_correction_for_periodic_images_eV": -0.02, "near_atoms_angstrom": {"Ga261": [0.0, 0.0, 0.0], "O184": [-0.97, -1.65, 0.22], "O71": [1.28, -0.47, -1.42], "O135": [-1.58, 0.25, -1.3], "O224": [1.3, -1.39, 1.48], "O200": [0.44, 2.18, -1.06], "Hf152": [0.34, 0.08, 2.68], "O67": [-1.69, -0.04, 2.25], "Hf151": [0.76, 2.63, 0.86], "Hf153": [-0.52, -0.79, -2.75], "Hf157": [2.87, -0.5, 0.45], "Hf141": [-2.88, -0.68, 0.33], "O111": [2.1, 1.17, 1.84], "Hf142": [-1.89, 2.25, -1.04], "Hf145": [0.01, -3.11, 1.26], "O189": [-3.04, 1.39, 0.5], "O192": [-0.2, 2.17, 2.64], "O107": [0.07, -1.28, 4.17], "O225": [0.87, -3.62, 3.02], "Ga7": [2.35, -3.13, 4.01], "Ga10": [1.52, -0.49, 5.42], "O133": [2.86, -1.54, 4.66], "O74": [3.65, -3.85, 2.9], "Ga13": [-1.01, -1.68, 5.79], "O125": [-1.65, 5.11, 3.27], "In39": [-0.18, -4.87, 4.35], "O61": [1.72, 5.13, 3.74], "O102": [-0.93, -3.59, 5.8], "O181": [2.02, -4.1, 5.63], "O70": [-0.51, 4.49, 5.7], "In38": [4.48, -0.65, 5.72], "Ga27": [2.63, 4.91, 5.38], "Ga36": [1.45, -3.14, 7.16], "O81": [4.39, -5.46, 5.5], "Zn43": [4.18, -4.01, 6.76], "O228": [5.36, -2.4, 6.73], "O69": [3.09, -2.93, 8.02], "O245": [4.79, -5.27, 8.35]}}, "higher_forms_without_the_electronic_search": {"r²SCAN": [{"eV_higher": 0.19, "net_spin_moment_mu_B": 0, "new_bonds_angstrom": {"Ga31–O111": 2.04, "In32–O233": 2.26, "O71–Ga261": 1.99, "O135–Ga261": 2.03, "Hf150–O207": 2.37, "Hf152–Ga261": 2.7, "O184–Ga261": 1.99, "O200–Ga261": 2.19}, "broken_bonds_angstrom": {"O67–Hf145": 3.37}}]}}], "charges_tried_and_not_held": {"r²SCAN": {"0": "an electron lay in the stack's own empty states, wholly or in part"}}, "agreement_of_the_functionals": {"formation_energies_of_one_sign": "2 of 3"}, "run_times": ["r²SCAN relaxation in our DFT code (260 atoms): 227 s on 16 vCPUs (AMD EPYC).", "search of the defect's forms with the learned potential PET-MAD, 2 runs (261 atoms): 675 to 685 s each on 16 vCPUs (AMD EPYC).", "r²SCAN single point with a search for lower states in our DFT code (260 atoms): 201 s on 32 vCPUs (AMD EPYC).", "r²SCAN rough single points on the proposed forms in our DFT code, 5 runs (261 atoms): 172 to 320 s each on 16 vCPUs (AMD EPYC 9755, Intel Xeon 6975P-C).", "r²SCAN relaxation in our DFT code, 22 runs (260 to 261 atoms): 14 to 44 s each on one H100.", "relaxations with a learned potential, and not DFT, 6 runs (261 atoms): 10 to 21 s each on one shared H100.", "r²SCAN single point with a search for lower states in our DFT code, 3 runs (261 atoms): 19 to 20 s each on one H100.", "HSE06 relaxation in our DFT code (260 atoms): 405 s on 32 vCPUs (AMD EPYC).", "HSE06 single point with a search for lower states in our DFT code (260 atoms): 1,134 s on 32 vCPUs (AMD EPYC).", "HSE06 relaxation in our DFT code, 8 runs (261 to 521 atoms): 26 to 200 s each on one H100.", "HSE06 single point with a search for lower states in our DFT code, 5 runs (261 atoms): 65 to 72 s each on one H100.", "HISS single point with a search for lower states in our DFT code, 3 runs (261 atoms): 90 to 97 s each on one H100.", "HISS single point with a search for lower states in our DFT code (260 atoms): 1,857 s on 32 vCPUs (Intel Xeon).", "TASK single point with a search for lower states in our DFT code, 3 runs (261 atoms): 19 to 30 s each on one H100.", "TASK single point with a search for lower states in our DFT code (260 atoms): 219 s on 32 vCPUs (AMD EPYC).", "HSE06 relaxation in our DFT code (520 atoms): 54 s on one H200."]}